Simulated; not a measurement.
{"formula": "Cs3Au3Bi2", "space_group": "R-3m", "property": "Mössbauer parameters", "of": {"nucleus": "197Au"}, "method": {"name": "r²SCAN+rVV10", "program": "dft", "known_error": "Those of linear gold(I) were 11 to 38% too small, and those of square-planar gold(III) up to 1.9 mm/s off, most of all where the measured one is near zero."}, "notes": ["Spin–orbit coupling is left out, which can move the gradients at and beside Au and Bi. In our tests it moved some heavy elements' by next to nothing, and Bi's in Bi₂Se₃ by over half.", "The line was fitted to shifts from −1.47 to +2.45 mm/s, so one outside that range may be further off.", "The remaining notes are on the crystal's structure and ground state.", "Without spin–orbit coupling, the gap in r²SCAN+rVV10 of a compound of Pb, Bi or Po can be far wider than the real one, as it is in PbTe and Bi₂Te₃.", "With spin–orbit coupling a gap in r²SCAN+rVV10 is usually too narrow, so it needn't be nearer the real one than the gap without."], "structure": {"cell": {"a": 6.72, "c": 22.559}, "sites": [["Cs", "3a", 0, 0, 0], ["Cs", "6c", 0, 0, 0.4195], ["Au", "9d", 0.5, 0, 0.5], ["Bi", "6c", 0, 0, 0.2526]], "relaxed_in": "r²SCAN+rVV10", "starting_structure": "a calculated one, made by putting other elements into a structure from the Materials Project or the Crystallography Open Database and relaxing it with the learned potential PET-OMat"}, "values": {"sites": {"Au": {"isomer_shift_mm_per_s": null, "quadrupole_splitting_mm_per_s": -4.32, "Vzz_1e21_V_per_m2": -40.5, "asymmetry": 0.2, "Vzz_axis": "towards a neighbouring Bi"}}}, "ground_state": {"method": "r²SCAN+rVV10", "program": "dft", "energy_above_hull_meV_per_atom": 0, "magnetic_order": "none"}, "notes_on_the_results": {"notes": ["The parameters are for atoms at rest. Velocities are for the γ ray of 77.3 keV. The splitting has the sign of eQVzz, for the ground level's tabulated quadrupole moment Q of +547 mb (Stone, IAEA, INDC(NDS)-0833, 2021).", "At Au the isomer shift comes out as +3.17 mm/s.", "By Löwdin's projections in the DFT code, Au's d orbitals hold 9.75 electrons, and dxy + dx²−y² − (dxz + dyz)/2 − dz² is +0.11, with z along the axis of Vzz. These counts move charge from anions to cations, so they compare only between sites with like neighbours, and to about 0.03 electron. A positive imbalance makes Vzz more positive, but uneven p orbitals, which aren't counted, often outweigh it.", "The isomer shift is against a source in Pt, from the density at the nucleus by a straight line that is fitted to the measured shifts of 12 sites. It misses those by nearly a fifth of their range, so the shift isn't given as a value."]}, "run_times": {"this_property": ["r²SCAN+rVV10 single point with electric field gradients (8 atoms, 196 k-points): 22 s on 4 vCPUs (Intel Xeon).", "r²SCAN+rVV10 single point (8 atoms, 196 k-points): 43 s on 4 vCPUs (Intel Xeon).", "Together these used 4.3 vCPU-minutes."]}}